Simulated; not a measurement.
{"formula": "C7H6ClNS", "space_group": "P-1", "property": "effective masses", "method": {"name": "r²SCAN+rVV10 without spin–orbit coupling or phonons, as the bare bands' conductivity masses, averaged over each edge's carriers at 300 K", "program": "The DFT code and BoltzTraP2 26.3.1"}, "notes": ["A carrier's mass is the harmonic mean over directions.", "The distance to the next band is the least at one k-point, among the states within 0.1 eV of the edge.", "Values are capped at 50 mₑ. A heavier mass is only rough, and the interpolation's noise can make it far too light.", "Coordinates of k are in the reciprocal axes of the conventional cell.", "The remaining notes are on the crystal's structure and ground state.", "In a crystal of molecules, the gap in r²SCAN+rVV10 was typically 35 to 45% narrower than by G₀W₀ in our tests."], "values": {"electron_mass_mₑ": 6.3, "electron_masses_by_direction_mₑ": {"normal to the ac plane": 3.3, "at 2° from the normal to the bc plane": 7.7, "along c": 25}, "electron_density_of_states_mass_mₑ": 8.0, "effective_density_of_conduction_states_at_300_K_per_cm3": 5.6e+20, "conduction_bottom_at": "zone-boundary point k = (0, 0.5, 0)", "distance_to_the_next_conduction_band_eV": 0.07, "hole_mass_mₑ": 12, "hole_masses_by_direction_mₑ": {"at 17° from [1−10]": 7.0, "at 4° from [110]": 8.7, "normal to the ab plane": "over 50"}, "hole_density_of_states_mass_mₑ": 11, "effective_density_of_valence_states_at_300_K_per_cm3": 9.4e+20, "valence_top_at": "zone-boundary point k = (0.5, 0, 0)", "distance_to_the_next_valence_band_eV": 0.03}, "structure": {"cell": {"a": 3.852, "b": 5.585, "c": 16.476, "alpha": 91.02, "beta": 95.71, "gamma": 90.65}, "sites": [["C", "2i", -0.0032, 0.2546, 0.2332], ["C", "2i", 0.0584, 0.7879, 0.6864], ["C", "2i", 0.0623, 0.3725, 0.3756], ["C", "2i", 0.176, 0.4618, 0.2133], ["C", "2i", 0.2359, 0.5784, 0.3551], ["C", "2i", 0.2595, 0.5052, 0.1288], ["C", "2i", 0.2919, 0.6261, 0.2753], ["H", "2i", 0.0219, 0.3385, 0.4385], ["H", "2i", 0.1064, 0.8753, 0.8129], ["H", "2i", 0.1429, 0.1581, 0.0935], ["H", "2i", 0.1978, 0.9477, 0.6711], ["H", "2i", 0.2789, 0.3379, 0.0184], ["H", "2i", 0.4315, 0.7855, 0.2599], ["N", "2i", 0.2008, 0.3255, 0.0756], ["S", "2i", 0.4304, 0.7662, 0.1006], ["Cl", "2i", 0.3993, 0.7774, 0.4325]], "relaxed_in": "r²SCAN+rVV10", "starting_structure": "a measured one from the Crystallography Open Database"}, "ground_state": {"method": "r²SCAN+rVV10", "program": "dft", "energy_above_hull_meV_per_atom": 245, "magnetic_order": "none"}, "notes_on_the_results": {"notes": ["The valence band comes within 0.02 eV of its top at the zone-boundary point k = (0, 0.5, 0) too.", "Holes, whose edge lies at the zone-boundary point k = (0.5, 0, 0): 7.02 mₑ at 17° from [1−10], 8.67 at 4° from [110] and 1900 normal to the ab plane, with a harmonic mean of 11.6. Their band comes within 0.02 eV of that edge at the zone-boundary point k = (0, 0.5, 0), where the gap counts as direct. Their density-of-states mass, with all bands and valleys, is 11.2 mₑ. At the edge's own wavevector, the next band lies 0.15 eV lower. Among the states within 0.1 eV of the edge, that vertical distance falls to about 0.03 eV.", "The remaining notes are on the crystal's structure and ground state.", "Its volume ends 7% smaller than in the measured structure from which it began. The calculation leaves out thermal and zero-point expansion."], "on_the_method": {"known_error": "We have no test on crystals of molecules or on bands as narrow as its electrons' and holes', whose masses depend strongly on the functional, and whose real carriers often hop as small polarons."}}, "run_times": {"this_property": ["r²SCAN+rVV10 single point with band energies, 6 runs (32 atoms, 30 k-points): from 6 s (bands at 74 k-points) to 21 s (bands at 293 k-points) on 16 vCPUs (AMD EPYC), summing to 71 s.", "BoltzTraP2, band interpolation and Boltzmann transport (32 atoms, 6 bands, 427 irreducible k-points): 4 s on 4 vCPUs (AMD EPYC).", "Together these used 19 vCPU-minutes."]}}